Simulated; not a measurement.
{"material": "amorphous Hf₆₇Si₂₇Al₆ oxide", "nominal_atomic_percent": {"Al": 2.02, "Hf": 22.56, "O": 66.33, "Si": 9.09}, "how_its_cells_were_made": "The learned potential PET-MAD-S 1.6 cooled 6 melts of about 99 atoms (starting temperature 4100 to 4400 K) at 91 to 98 K/ps, with its pressure corrected to DFT's, to 45% of their starting temperature, and then to 300 K in a few ps. VASP, in r²SCAN+rVV10 without spin, then relaxed each glass's atoms and volume at 0 K. Springs kept the hot anions from pairing. So fast a quench leaves more disorder than a real glass has, and the composition may really crystallise or unmix.", "cell": "Number 4 of 6. One cell's values scatter about the glass's.", "atoms_in_the_cell": {"Al": 2, "Hf": 23, "O": 67, "Si": 9}, "structure": {"method": "A learned potential's quench, last relaxed in r²SCAN+rVV10 by our DFT code.", "cubic_cell_side_angstrom": 10.808, "positions_angstrom": {"Al": [[4.6, 2.46, 5.93], [2.27, 0.82, 3.56]], "Hf": [[0.13, 1.98, 6.8], [5.47, 3.22, 10.14], [3.1, 5.26, 7.8], [2.42, 4.21, 4.8], [5.23, 3.87, 2.74], [8.64, 2.77, 9.21], [8.84, 3.39, 2.28], [8.42, 8.0, 10.17], [2.47, 6.21, 1.94], [10.46, 4.89, 0.2], [4.23, 9.07, 2.19], [3.26, 7.83, 5.23], [2.76, 10.64, 6.86], [8.11, 8.7, 2.44], [2.83, 8.57, 9.99], [0.26, 10.41, 9.2], [5.98, 6.64, 0.79], [8.6, 7.09, 5.84], [0.02, 10.13, 5.0], [6.04, 10.77, 9.58], [5.3, 7.73, 7.93], [8.15, 3.2, 5.32], [0.46, 9.32, 1.62]], "O": [[6.92, 1.82, 10.07], [2.04, 1.83, 7.96], [0.8, 8.68, 10.23], [3.92, 7.22, 0.76], [7.16, 3.88, 3.38], [4.14, 2.89, 4.26], [9.01, 2.83, 7.11], [9.37, 9.27, 8.67], [7.61, 5.28, 6.31], [8.6, 1.44, 2.41], [1.18, 5.35, 3.54], [7.36, 1.46, 4.84], [5.72, 4.61, 0.78], [6.52, 7.09, 9.72], [1.19, 10.3, 3.24], [9.59, 3.59, 4.09], [9.11, 9.19, 6.07], [4.78, 9.2, 9.28], [1.29, 5.67, 8.35], [9.9, 6.5, 9.75], [6.04, 1.7, 2.64], [7.42, 7.58, 4.16], [4.37, 0.89, 6.57], [4.4, 1.52, 9.4], [9.86, 6.71, 4.39], [0.48, 10.69, 7.18], [10.17, 4.22, 8.96], [8.54, 3.84, 0.19], [6.88, 3.96, 8.68], [6.03, 8.38, 1.78], [1.78, 9.08, 5.63], [0.46, 0.36, 0.55], [1.79, 1.99, 2.39], [10.69, 2.98, 1.02], [1.94, 0.9, 5.27], [5.28, 6.84, 5.65], [3.51, 3.72, 6.54], [3.5, 7.05, 8.73], [9.9, 6.42, 7.13], [0.55, 7.29, 2.15], [7.31, 9.61, 10.39], [3.61, 3.8, 9.25], [9.77, 5.32, 2.07], [4.06, 8.92, 6.78], [5.07, 10.71, 0.77], [10.06, 1.39, 9.01], [3.41, 4.76, 2.86], [2.67, 6.0, 5.84], [0.94, 3.49, 5.83], [6.11, 3.35, 6.29], [4.43, 2.53, 1.14], [9.4, 9.03, 0.85], [10.07, 1.1, 5.26], [2.89, 7.76, 3.22], [7.09, 10.22, 3.14], [5.59, 6.08, 3.03], [4.94, 8.63, 4.08], [7.37, 8.08, 7.39], [5.24, 5.59, 7.76], [2.02, 2.19, 10.54], [9.8, 9.27, 3.38], [7.23, 10.67, 7.84], [2.32, 10.16, 8.87], [3.86, 0.28, 2.9], [2.56, 9.34, 1.05], [7.95, 7.0, 1.11], [1.52, 5.34, 0.44]], "Si": [[6.43, 4.63, 7.25], [8.26, 9.5, 7.46], [1.05, 1.85, 0.98], [10.67, 6.17, 3.14], [2.93, 2.25, 9.23], [7.36, 0.95, 3.33], [4.79, 1.09, 1.8], [10.51, 5.74, 8.4], [5.83, 7.23, 4.18]]}}, "density": {"method": "The volume that VASP's r²SCAN+rVV10 gave after the learned potential's quench.", "known_error": "It was 4% from the measured density (root mean square) in 45 oxide glasses and dense films.", "g_per_cm3": 7.21}, "thermal_conductivity": {"method": "Calculated by the harmonic theory of Allen and Feldman, in r²SCAN+rVV10 without spin, by our plane-wave PAW DFT code. That relaxed the cell's atoms again at its volume, to 0.003 eV/Å, and found its force constants by perturbation theory, at 500 eV and Γ. They were interpolated to 4×4×4 wavevectors, with the long-ranged forces of the Born charges. A mode's diffusivity sums its couplings to the others by the heat flux, and we gave that sum's delta function a Gaussian's standard deviation of 1.2 meV, which is four spacings of the lower half of the modes. The modes have Bose–Einstein statistics, and the structure is frozen at every temperature. Anharmonicity, the long free paths of sound waves, any electrons' heat and a film's interfaces are left out.", "known_error": "It usually reads low, and it failed its check on films. For about 55 bulk oxide glasses at room temperature, it gave a median 0.8 of the measured value, and 0.65 to 1.1 for eight in ten. About a quarter of those were measured as diffusivities, which we multiplied by our own heat capacities. For 19 oxide and nitride films the median was 0.8 too, but that range was 0.5 to 1.6, and it predicted the changes between one laboratory's films no better than assuming none. In–Zn and In–Ga–Zn oxides read 0.45 to 0.75, and no oxide of Hf or Zr could be checked. Other temperatures are nearly unchecked, and the cold values can be much lower still, as Si₃N₄'s was at 100 K.", "at_300_k_w_per_m_k": 0.707, "along_x_y_and_z_at_300_k_w_per_m_k": [0.757, 0.64, 0.724], "by_temperature_w_per_m_k": {"100 K": 0.356, "150 K": 0.486, "200 K": 0.583, "250 K": 0.654, "300 K": 0.707, "400 K": 0.775, "500 K": 0.815, "600 K": 0.84}}, "dielectric_response": {"method": "Perturbation theory in r²SCAN+rVV10 by our DFT code, on a shifted 2×2×2 mesh, with the ions' part from the harmonic modes at Γ. One soft mode can dominate that part in a cell.", "known_error": "These weren't themselves checked against measurements. In 356 oxide cells both constants were a median 2% above those of a method in VASP, whose static constant erred by about 25% against measured oxides. That one was 1.6 to 1.8 times too high for five of nine films with much La or Zr, and only 0.4 to 0.6 of the four highest measured constants, those of Nb₂O₅, SrTa₂O₆, LaLuO₃ and a bismuth borate.", "electronic_dielectric_constant": 3.69, "static_dielectric_constant": 13.9, "mean_born_charges_e": {"Al": 2.93, "Hf": 4.89, "O": -2.23, "Si": 3.48}}, "run_times": ["r²SCAN+rVV10 relaxation, perturbation theory with a field and Allen–Feldman sums in our DFT code (101 atoms): 771 s on 16 vCPUs (AMD EPYC)."]}